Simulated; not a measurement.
{"formula": "RhP3O9", "space_group": "Cc", "property": "effective masses", "method": {"name": "r²SCAN without spin–orbit coupling or phonons, as the bare bands' conductivity masses, averaged over each edge's carriers at 300 K", "program": "The DFT code and BoltzTraP2 26.3.1"}, "notes": ["A carrier's mass is the harmonic mean over directions.", "The distance to the next band is the least at one k-point, among the states within 0.1 eV of the edge.", "A density-of-states mass gives the effective density of states at 300 K, and can lie under the conductivity mass where a band isn't parabolic.", "Values are capped at 50 mₑ. A heavier mass is only rough, and the interpolation's noise can make it far too light.", "Coordinates of k are in the reciprocal axes of the conventional cell.", "The remaining notes are on the crystal's structure and ground state.", "A real form can lie above another if it is made at high pressure or temperature. DFT can also misrank two forms, as r²SCAN puts rutile above anatase, and hcp Co above bcc.", "In our tests on compounds of Rh, Ir, Pd, Pt or Au with oxygen or a halogen, the gap in r²SCAN was typically 30 to 50% narrower than HSE06's, which may itself be too wide."], "caution": "Some of these results are doubtful; see the notes after them.", "values": {"electron_mass_mₑ": 20, "electron_masses_by_direction_mₑ": {"along b": 15, "at 6° from the normal to the bc plane": 19, "at 6° from c": 36}, "electron_density_of_states_mass_mₑ": 8.2, "effective_density_of_conduction_states_at_300_K_per_cm3": 5.9e+20, "conduction_bottom_at": "zone-boundary point k = (0, 1, 0)", "distance_to_the_next_conduction_band_eV": 0.0, "hole_mass_mₑ": 8.1, "hole_masses_by_direction_mₑ": {"at 8° from the normal to the bc plane": 3.0, "at 8° from c": 40, "along b": "over 50"}, "hole_density_of_states_mass_mₑ": 9.1, "effective_density_of_valence_states_at_300_K_per_cm3": 6.9e+20, "valence_top_at": "zone-boundary point k = (0, 1, 0)", "distance_to_the_next_valence_band_eV": 0.01}, "structure": {"cell": {"a": 13.063, "b": 19.136, "c": 9.342, "beta": 127.12}, "sites": [["Rh", "4a", 0, 0.08, 0], ["Rh", "4a", 0.0024, 0.4115, 0.0044], ["Rh", "4a", 0.479, 0.2559, 0.9684], ["P", "4a", 0.1233, 0.1961, 0.3012], ["P", "4a", 0.1265, 0.1358, 0.807], ["P", "4a", 0.1443, 0.4746, 0.8383], ["P", "4a", 0.2239, 0.3541, 0.7118], ["P", "4a", 0.2501, 0.314, 0.2545], ["P", "4a", 0.266, 0.0184, 0.7743], ["P", "4a", 0.3484, 0.1379, 0.6565], ["P", "4a", 0.3523, 0.1966, 0.1569], ["P", "4a", 0.3681, 0.4679, 0.685], ["O", "4a", 0.0058, 0.2081, 0.2904], ["O", "4a", 0.0179, 0.1126, 0.8086], ["O", "4a", 0.041, 0.4691, 0.8609], ["O", "4a", 0.0919, 0.1669, 0.6368], ["O", "4a", 0.0973, 0.1672, 0.1333], ["O", "4a", 0.1284, 0.309, 0.5572], ["O", "4a", 0.135, 0.4658, 0.2282], ["O", "4a", 0.1352, 0.3365, 0.0726], ["O", "4a", 0.1504, 0.4031, 0.7589], ["O", "4a", 0.1599, 0.0202, 0.1137], ["O", "4a", 0.2097, 0.2637, 0.3504], ["O", "4a", 0.2162, 0.1448, 0.4625], ["O", "4a", 0.2197, 0.0726, 0.8532], ["O", "4a", 0.2174, 0.189, 0.9661], ["O", "4a", 0.2724, 0.4042, 0.6271], ["O", "4a", 0.2815, 0.477, 0.029], ["O", "4a", 0.3331, 0.0622, 0.7078], ["O", "4a", 0.3354, 0.2681, 0.2246], ["O", "4a", 0.3329, 0.3228, 0.8856], ["O", "4a", 0.3351, 0.3673, 0.392], ["O", "4a", 0.3517, 0.1883, 0.7812], ["O", "4a", 0.3683, 0.019, 0.4429], ["O", "4a", 0.3666, 0.1384, 0.274], ["O", "4a", 0.3999, 0.4943, 0.8583], ["O", "4a", 0.4592, 0.1414, 0.6487], ["O", "4a", 0.4594, 0.2076, 0.1436], ["O", "4a", 0.4822, 0.4492, 0.6916]], "relaxed_in": "r²SCAN", "starting_structure": "a calculated one from the Materials Project"}, "ground_state": {"method": "r²SCAN", "program": "dft", "energy_above_hull_meV_per_atom": 8, "magnetic_order": "none"}, "notes_on_the_results": {"notes": ["Holes, whose edge lies at the zone-boundary point k = (0, 1, 0): 2.99 mₑ at 8° from the normal to the bc plane, 39.7 at 8° from c and 100 along b, with a harmonic mean of 8.13. Their density-of-states mass, with all bands and valleys, is 9.14 mₑ. At the edge's own wavevector, the next band lies 0.05 eV lower. Among the states within 0.1 eV of the edge, that vertical distance falls to about 0.01 eV.", "The gap of these bands, 2.39 eV, is well under HSE06's with spin–orbit coupling, 4.07, but HSE06 can overstate the gaps of such compounds, so either may be the nearer.", "The remaining notes are on the crystal's structure and ground state.", "The crystal lies 8 meV per atom above another structure of this formula, one built by analogy with a form of IrP₃O₉, in space group P-1."], "on_the_method": {"known_error": "We have no test on bands as narrow as its electrons' and holes', whose masses depend strongly on the functional, and whose real carriers often hop as small polarons."}}, "run_times": {"this_property": ["r²SCAN single point with band energies, 5 runs (78 atoms, 12 k-points): from 47 s (bands at 22 k-points) to 8.7 min (bands at 320 k-points) on 16 vCPUs (AMD EPYC), summing to 26 min.", "BoltzTraP2, band interpolation and Boltzmann transport (78 atoms, 28 bands, 179 irreducible k-points): 6 s on 4 vCPUs (Intel Xeon).", "Together these used 6.9 vCPU-hours."]}}